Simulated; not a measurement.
{"material": "amorphous SiO₂/largely crystalline HfO₂ with an oxide layer of 50% B and 50% Y", "family": "dipole layers between amorphous silica and largely crystalline hafnia", "design": {"dopant": "B", "codopant": "Y", "share": 50}, "added_cations_1e14_per_cm2": {"B": 3.63, "Y": 3.63}, "method": "Learned potentials made this structure. NEP89 quenched the two films, and PET-MAD relaxed them, and then, with every mass set to 25 u, melted the middle of the stack at 5000 K, held it at 3200 K for 4.5 ps, cooled it to 1400 K in 9 ps and then to 100 K, and relaxed it. r²SCAN at 500 eV (PAW, Γ point, dipole correction) then relaxed it for up to 12 steps, towards 0.12 eV/Å. Atoms tagged 0 stayed where the potentials put them, and those tagged 2 moved as one body. The undoped stacks' and crystalline oxides' values were calculated beforehand in the DFT code, with the same PAW files. A threshold shift is the vacuum step of a blank, which is the same stack with a layer of HfO₂, less this stack's.", "check_against_measurements": "This method missed its check: for six elements, differences between mean shifts were 0.32 V off, where 0.25 was allowed and predicting no change gives 0.44. That supports a large change's direction, and not its size. The other quantities are unchecked. No measured shift was compared for B. Measured with Y alone, in other stacks: −0.14 V for 0.1 nm of its oxide, and −0.22 V for 0.7 nm (Zheng et al., IEEE Transactions on Electron Devices, 2022).", "limits": "There is no silicon channel, gate metal or fixed charge, and the layer was put at the interface by hand. The potentials have no explicit long-range electrostatics. PET-MAD's energies favour large dipoles more than r²SCAN's do, so it probably exaggerates differences between layers. The slab's free faces can set its gap. The melt's height is fixed by an assumed volume for each oxide, which the added thickness mostly repeats.", "note": "This is one small glass. Its step scatters from glass to glass by 0.6 to 1.2 V, depending on the layer, so only the mean of many is a prediction. A state's shares are as the DFT code divides it among the atoms, and another division would give other shares.", "zero_of_the_shifts": "The blank only adds HfO₂ to HfO₂, which should shift nothing, yet its vacuum step lies 0.26 ± 0.05 V from that of the stack with no layer, for an unknown cause. So the zero of these shifts is unsure by about that much, and those from the blank were mostly more negative than the measured ones. This layer's mean shift is negative from the blank and positive from the stack with no layer, so the calculation doesn't show which way it moves a threshold.", "threshold_shift_of_all_cells_V": {"mean": -0.194, "standard_error": 0.08, "cells": 128, "mean_from_the_stack_with_no_layer": 0.071}, "r2SCAN": {"vacuum_step_hafnia_less_silica_eV": -3.03, "slab_gap_eV": 3.159, "highest_filled_state_shares": {"Si": 0.04, "O": 0.94, "Hf": 0.0, "B": 0.0, "Y": 0.02}, "lowest_empty_state_shares": {"Si": 0.0, "O": 0.4, "Hf": 0.59, "B": 0.0, "Y": 0.0}, "threshold_shift_V": 0.628, "largest_force_left_eV_per_angstrom": 0.078, "dopants": {"B": {"effective_coordination_number": 2.86, "oxygen_bond_angstrom": 1.366, "share_of_its_oxygens_on_Si": 0.36, "share_of_its_oxygens_on_Hf": 0.55}, "Y": {"effective_coordination_number": 4.71, "oxygen_bond_angstrom": 2.219, "share_of_its_oxygens_on_Si": 0.52, "share_of_its_oxygens_on_Hf": 0.52}}, "Si_O_Si_bridges": 40, "oxygens_on_one_Si": 16, "O_O_bonds": 0}, "structure_from_the_learned_potentials": {"cell_angstrom": [10.5, 10.5, 29.0], "elements": "Si O O O O O Si Si Si O O Si O O O O Si O Si O O Si Si O O O Si O O Si O O Si Si O Si O Si O O Si Si Si O O O O O Si O O O O O O O O O Si O O O Si O Si O Si O O O Si O Hf Hf Hf O O O O O O O O O O O O Hf Hf Hf O O Hf Hf Hf O Hf Hf O Hf Hf O O O O O Hf O O O Hf Hf O Hf O O O Hf O Hf O O O O O O O O Hf O O O O O O Hf Hf Hf O Hf O O O O O O O O O B O B Y O O Y O B O O B Y O Y", "tags": "11100010111010010101100000010100011110001100100101010010101101101001010122221122211221111112112221212121112211112111221221111222221221212221112211111111111111111111", "positions_angstrom": [[9.307, 6.031, 11.315], [9.019, 5.309, 9.887], [5.548, 0.894, 10.605], [1.648, 9.165, 5.681], [3.771, 7.743, 5.303], [7.476, 1.032, 5.944], [1.095, 2.468, 13.24], [8.667, 5.42, 8.357], [6.899, 5.45, 14.867], [8.892, 9.938, 14.268], [6.149, 3.514, 11.285], [5.131, 8.196, 6.09], [2.74, 9.429, 13.675], [7.151, 5.95, 8.238], [3.136, 3.356, 7.247], [3.748, 7.079, 12.725], [9.757, 3.975, 6.335], [5.973, 4.991, 13.587], [4.71, 3.02, 7.219], [2.449, 1.65, 13.562], [1.633, 4.317, 9.426], [0.182, 9.459, 6.297], [2.316, 7.725, 6.0], [6.136, 0.165, 7.966], [9.752, 8.157, 5.96], [8.655, 4.036, 7.524], [6.038, 0.501, 6.407], [10.367, 1.341, 13.337], [9.465, 2.635, 5.53], [1.511, 4.507, 11.037], [4.958, 1.707, 6.281], [1.26, 6.576, 5.58], [10.224, 6.617, 6.145], [3.964, 6.391, 11.292], [3.367, 5.989, 16.021], [6.007, 2.481, 10.076], [9.259, 7.602, 11.515], [5.891, 5.716, 7.249], [1.317, 1.88, 8.548], [0.708, 3.971, 7.052], [6.892, 0.328, 9.372], [6.475, 4.961, 12.035], [0.189, 0.71, 8.707], [9.818, 6.382, 7.716], [7.93, 2.163, 18.086], [0.458, 9.828, 7.873], [9.933, 0.17, 5.581], [7.421, 1.886, 9.543], [9.016, 1.282, 6.298], [1.273, 3.071, 11.753], [6.062, 6.858, 6.074], [0.763, 3.555, 14.361], [9.345, 1.273, 7.918], [4.539, 5.926, 8.14], [3.614, 7.388, 10.03], [2.402, 7.455, 7.61], [4.693, 0.539, 12.856], [9.585, 5.311, 5.407], [9.944, 0.562, 14.706], [2.989, 5.098, 11.364], [4.741, 8.423, 7.661], [7.696, 9.602, 9.853], [3.389, 0.387, 13.803], [5.104, 2.772, 8.763], [4.746, 9.888, 16.13], [5.697, 9.625, 5.584], [1.774, 3.389, 8.117], [0.338, 5.481, 11.599], [5.662, 4.224, 6.649], [5.536, 5.978, 11.183], [3.788, 7.325, 8.417], [10.346, 0.334, 10.222], [4.448, 4.512, 23.257], [7.948, 9.765, 23.275], [6.198, 1.848, 22.16], [7.948, 0.733, 21.883], [2.719, 7.35, 20.04], [9.782, 9.958, 19.74], [6.2, 8.47, 23.644], [4.449, 3.259, 21.672], [7.952, 8.514, 21.69], [1.031, 7.34, 18.176], [6.293, 7.377, 20.013], [6.196, 5.66, 23.69], [6.195, 0.414, 23.696], [6.223, 2.123, 20.019], [4.291, 9.838, 17.706], [2.646, 6.061, 18.334], [4.397, 8.686, 19.548], [6.32, 6.126, 18.334], [6.158, 9.885, 19.59], [4.448, 0.732, 21.875], [9.749, 6.11, 18.359], [0.961, 3.493, 19.561], [4.447, 9.766, 23.272], [0.948, 0.733, 21.876], [0.948, 4.514, 23.262], [7.958, 3.546, 19.593], [4.45, 8.512, 21.688], [6.328, 0.866, 18.224], [7.946, 4.512, 23.26], [9.666, 2.134, 19.989], [2.698, 0.416, 23.693], [9.967, 6.115, 16.221], [2.706, 2.146, 19.946], [2.735, 4.648, 19.758], [2.7, 7.102, 22.169], [9.694, 3.22, 23.635], [7.877, 7.475, 17.954], [0.791, 10.286, 15.33], [4.447, 3.375, 19.526], [0.963, 8.767, 19.601], [9.701, 8.472, 23.646], [7.989, 8.794, 19.549], [9.74, 4.661, 19.846], [4.628, 1.999, 18.021], [7.948, 5.988, 21.877], [9.697, 1.851, 22.164], [4.492, 7.169, 18.212], [9.699, 7.103, 22.17], [2.7, 5.661, 23.69], [2.657, 9.862, 19.627], [6.983, 0.006, 12.331], [8.056, 4.934, 18.03], [4.231, 4.658, 17.723], [2.699, 3.221, 23.628], [0.943, 3.26, 21.678], [9.699, 0.416, 23.697], [2.698, 1.849, 22.158], [7.947, 3.26, 21.675], [6.127, 4.642, 19.666], [9.698, 5.661, 23.69], [0.95, 5.985, 21.876], [5.777, 5.45, 16.199], [0.948, 8.511, 21.688], [9.643, 0.963, 18.265], [0.948, 9.767, 23.271], [6.199, 7.103, 22.168], [6.197, 3.218, 23.629], [3.108, 7.631, 14.433], [0.812, 2.175, 17.993], [10.104, 8.438, 16.266], [4.449, 5.985, 21.871], [2.698, 8.473, 23.642], [0.78, 9.978, 17.658], [8.113, 10.093, 17.897], [7.986, 4.33, 15.16], [3.773, 0.499, 15.44], [4.681, 8.461, 15.426], [0.453, 9.537, 16.393], [1.216, 7.253, 14.974], [0.143, 7.189, 15.757], [7.808, 8.819, 15.779], [9.527, 1.474, 16.005], [0.906, 4.826, 17.95], [9.87, 3.811, 15.874], [6.249, 10.461, 16.251], [5.791, 0.426, 12.043], [8.054, 5.308, 12.143], [9.638, 7.409, 19.982], [4.424, 5.314, 16.5], [8.996, 9.75, 11.573], [7.367, 6.98, 14.88], [2.676, 0.919, 18.039]]}, "structure_after_r2SCAN": {"cell_angstrom": [10.5, 10.5, 29.0], "elements": "Si O O O O O Si Si Si O O Si O O O O Si O Si O O Si Si O O O Si O O Si O O Si Si O Si O Si O O Si Si Si O O O O O Si O O O O O O O O O Si O O O Si O Si O Si O O O Si O Hf Hf Hf O O O O O O O O O O O O Hf Hf Hf O O Hf Hf Hf O Hf Hf O Hf Hf O O O O O Hf O O O Hf Hf O Hf O O O Hf O Hf O O O O O O O O Hf O O O O O O Hf Hf Hf O Hf O O O O O O O O O B O B Y O O Y O B O O B Y O Y", "tags": "11100010111010010101100000010100011110001100100101010010101101101001010122221122211221111112112221212121112211112111221221111222221221212221112211111111111111111111", "positions_angstrom": [[9.418, 5.984, 11.267], [9.071, 5.25, 9.868], [5.69, 0.884, 10.587], [1.648, 9.165, 5.681], [3.771, 7.743, 5.303], [7.476, 1.032, 5.944], [1.381, 2.564, 13.172], [8.667, 5.42, 8.357], [7.218, 5.51, 14.645], [9.221, 9.985, 14.099], [6.239, 3.493, 11.252], [5.131, 8.196, 6.09], [3.132, 9.518, 13.599], [7.151, 5.95, 8.238], [3.136, 3.356, 7.247], [4.075, 7.124, 12.653], [9.757, 3.975, 6.335], [6.12, 5.042, 13.511], [4.71, 3.02, 7.219], [2.712, 1.746, 13.586], [1.729, 4.373, 9.387], [0.182, 9.459, 6.297], [2.316, 7.725, 6.0], [6.136, 0.165, 7.966], [9.752, 8.157, 5.96], [8.655, 4.036, 7.524], [6.038, 0.501, 6.407], [10.648, 1.468, 13.237], [9.465, 2.635, 5.53], [1.664, 4.547, 10.988], [4.958, 1.707, 6.281], [1.26, 6.576, 5.58], [10.224, 6.617, 6.145], [4.136, 6.422, 11.213], [3.804, 6.099, 15.892], [6.07, 2.484, 10.023], [9.387, 7.552, 11.448], [5.891, 5.716, 7.249], [1.317, 1.88, 8.548], [0.708, 3.971, 7.052], [6.982, 0.344, 9.31], [6.591, 4.951, 11.944], [0.189, 0.71, 8.707], [9.818, 6.382, 7.716], [8.403, 2.248, 17.889], [0.458, 9.828, 7.873], [9.933, 0.17, 5.581], [7.473, 1.918, 9.454], [9.016, 1.282, 6.298], [1.57, 3.085, 11.669], [6.062, 6.858, 6.074], [1.065, 3.689, 14.256], [9.345, 1.273, 7.918], [4.539, 5.926, 8.14], [3.686, 7.445, 10.028], [2.402, 7.455, 7.61], [4.984, 0.759, 12.874], [9.585, 5.311, 5.407], [10.272, 0.608, 14.542], [3.112, 5.183, 11.343], [4.741, 8.423, 7.661], [7.799, 9.617, 9.764], [3.681, 0.506, 13.772], [5.104, 2.772, 8.763], [5.201, 9.999, 15.969], [5.697, 9.625, 5.584], [1.774, 3.389, 8.117], [0.434, 5.424, 11.573], [5.662, 4.224, 6.649], [5.688, 5.96, 11.049], [3.788, 7.325, 8.417], [10.404, 0.347, 10.23], [4.934, 4.6, 23.049], [8.434, 9.853, 23.067], [6.684, 1.936, 21.952], [8.434, 0.821, 21.674], [3.188, 7.436, 19.837], [10.259, 10.032, 19.528], [6.686, 8.559, 23.436], [4.935, 3.348, 21.464], [8.438, 8.602, 21.481], [1.506, 7.415, 17.961], [6.787, 7.45, 19.821], [6.682, 5.748, 23.481], [6.681, 0.502, 23.488], [6.709, 2.199, 19.819], [4.831, 9.917, 17.562], [3.106, 6.128, 18.148], [4.878, 8.764, 19.351], [6.805, 6.2, 18.137], [6.642, 9.966, 19.427], [4.934, 0.82, 21.667], [10.232, 6.176, 18.171], [1.442, 3.555, 19.355], [4.933, 9.855, 23.064], [1.434, 0.822, 21.667], [1.434, 4.602, 23.054], [8.432, 3.618, 19.39], [4.936, 8.6, 21.48], [6.8, 0.937, 18.036], [8.432, 4.6, 23.052], [10.138, 2.208, 19.79], [3.184, 0.505, 23.485], [10.376, 6.154, 16.043], [3.185, 2.22, 19.74], [3.214, 4.726, 19.584], [3.186, 7.19, 21.961], [10.18, 3.308, 23.427], [8.321, 7.549, 17.745], [1.121, 10.318, 15.119], [4.914, 3.449, 19.316], [1.443, 8.847, 19.382], [10.187, 8.561, 23.437], [8.458, 8.868, 19.341], [10.214, 4.735, 19.652], [5.104, 2.073, 17.832], [8.434, 6.076, 21.669], [10.183, 1.939, 21.956], [4.978, 7.232, 18.041], [10.185, 7.192, 21.962], [3.186, 5.749, 23.482], [3.127, 9.94, 19.402], [7.161, -0.021, 12.293], [8.542, 4.994, 17.824], [4.655, 4.693, 17.529], [3.185, 3.309, 23.419], [1.429, 3.348, 21.47], [10.185, 0.504, 23.488], [3.184, 1.938, 21.95], [8.433, 3.349, 21.467], [6.599, 4.711, 19.456], [10.184, 5.749, 23.482], [1.436, 6.073, 21.668], [6.209, 5.564, 16.061], [1.434, 8.599, 21.48], [10.104, 1.032, 18.057], [1.434, 9.855, 23.063], [6.685, 7.191, 21.96], [6.683, 3.307, 23.421], [3.517, 7.727, 14.339], [1.282, 2.225, 17.804], [10.471, 8.483, 16.119], [4.935, 6.074, 21.663], [3.184, 8.561, 23.434], [1.255, 10.019, 17.435], [8.549, 10.169, 17.707], [8.275, 4.358, 14.917], [4.09, 0.568, 15.419], [5.155, 8.572, 15.268], [0.845, 9.572, 16.198], [1.628, 7.354, 14.858], [0.534, 7.253, 15.605], [8.149, 8.845, 15.564], [9.908, 1.501, 15.868], [1.389, 4.903, 17.785], [10.112, 3.87, 15.714], [6.686, 10.615, 16.032], [6.003, 0.483, 12.003], [8.167, 5.285, 12.116], [10.114, 7.485, 19.775], [4.86, 5.401, 16.348], [9.102, 9.681, 11.477], [7.743, 7.02, 14.626], [3.152, 0.992, 17.797]]}, "run_times": ["melt and quench of 2 cells with the learned potential PET-MAD, 64 runs (164 atoms): 2,114 to 5,485 s each on 4 vCPUs (AMD EPYC, Intel Xeon).", "r²SCAN relaxation, 128 runs (164 atoms): 118 to 1,173 s each on 16 vCPUs (AMD EPYC, Intel Xeon).", "HSE06 single point, 4 runs (164 atoms): 602 to 1,145 s each on 16 vCPUs (Intel Xeon)."]}